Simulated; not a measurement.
{"formula": "PuH2CP2O6", "space_group": "C2/m", "property": "magnetic ordering temperature, exchange couplings and magnons", "method": {"name": "r²SCAN+U (U = 1 eV on Pu) fit to collinear orders' energies, with a classical Monte Carlo", "program": "The DFT code and UppASD 6.0.2", "known_error": "Our tests had too few crystals with such spins to give its error."}, "notes": ["These values belong to the calculated collinear order, which may well not be the real one, and another order would have others.", "The couplings are from the energies of collinear orders, with the relaxed crystal held. 19 runs were made, in cells of up to 48 atoms. The k-meshes have 18 to 45 points. The order's distortion, which is averaged out of the structure, is left out of these runs too. It lowers the calculated order, so the model can understate that order's stability and its ordering temperature.", "The Curie–Weiss temperature is much rougher than an ordering temperature, and can have the wrong sign where couplings compete.", "With the same couplings, quantum spins S would have mean-field and Curie–Weiss temperatures (S + 1)/S times as large as these classical ones.", "With a U the couplings and magnons may still be too strong. Classical spins order too low, which can hide that in the temperature.", "The remaining notes are on the crystal's structure and ground state.", "An order of f orbitals can distort a crystal far more here than it really does.", "r²SCAN+U can choose the wrong magnetic order, or give one to a crystal that really has none."], "caution": "Some of these results are doubtful; see the notes after them.", "values": {"curie_temperature_K": null}, "structure": {"cell": {"a": 8.25, "b": 13.766, "c": 5.395, "beta": 113.78}, "sites": [["Pu", "4g", 0, 0.2305, 0], ["H", "4i", 0.094, 0, 0.7579], ["H", "4i", 0.318, 0, 0.985], ["C", "4i", 0.2296, 0, 0.7695], ["P", "8j", 0.2426, 0.3848, 0.3639], ["O", "8j", 0.0476, 0.3604, 0.2855], ["O", "8j", 0.1438, 0.1197, 0.3329], ["O", "8j", 0.2015, 0.1922, 0.7978]], "relaxed_in": "r²SCAN+U (U = 1 eV on Pu)", "starting_structure": "a calculated one from the Materials Project"}, "ground_state": {"method": "r²SCAN+U", "program": "dft", "energy_above_hull_meV_per_atom": 86, "magnetic_order": "ferromagnetic", "kind_of_order_is_decided_in_this_method": false}, "notes_on_the_results": {"notes": ["The fit is too poor for any of the figures below to be given as a value. Such a misfit comes from couplings of more than two spins, from orbitals that are filled differently in different orders, or from longer couplings than could be fitted.", "They are fitted to E = −Σ J e·e over pairs of unit vectors, so a positive J favours parallel spins. There are 7 couplings, out to 8.0 Å, which take in those of longer bonds. Of the couplings, 3 are too small to tell from none, and taken as none. The fit misses the energies by 0.13 meV per spin, where those energies span 1.1 meV per spin. The spins are Pu 4.0 μB, by the orders' net moments. Spin–orbit coupling is left out, and the functional describes the f moments of Pu badly, so what follows may be far from the truth.", "The chief couplings in meV, each with the first atom's number of such neighbours: Pu–Pu −0.11 (2 at 4.16 Å), +0.15 (2 at 5.34 Å), −0.34 (1 at 6.35 Å), +0.36 (1 at 7.42 Å).", "All of one atom's couplings add up to: Pu +0.10 meV.", "Cooled in UppASD, the model ends in a spiral with a period of about 7.4 Å, 0.38 meV per spin below this order. That gain is 87.8% of the cooled state's energy. In that state the Pu–Pu pairs at 4.16 Å that are parallel in this order have a mean cosine of −0.60, and the Pu–Pu pairs at 6.35 Å that are parallel in this order have a mean cosine of −0.80.", "In a classical Monte Carlo (UppASD) the cooled state orders at 1.5 K, against 3.3 K in mean field. That state isn't the collinear order that was calculated. The Curie–Weiss temperature is +0.41 K.", "The remaining notes are on the crystal's structure and ground state.", "The ground state's moments on plutonium are the spins alone, without the orbital moments that spin–orbit coupling brings. The real moments on plutonium, and their order, may be quite different, or they may vanish.", "The magnetic order is undecided, since the lowest states are too close to rank with confidence.", "The gap depends on the order: in r²SCAN+U and on the same k-points, another state, with opposed spins and no net moment, has a gap that is 0.06 eV wider.", "An order of the f orbitals strains the crystal by up to 1.0% and shifts atoms by up to 0.06 Å, which is averaged out in the structure that is given."]}, "run_times": {"this_property": ["r²SCAN+U single point, 19 runs (spin-polarised): from 35 s (24 atoms, 45 k-points) to 3.7 min (48 atoms, 24 k-points) on 16 vCPUs (AMD EPYC), summing to 34 min.", "UppASD, classical Heisenberg Monte Carlo temperature scan with the model's ground state (2 spins and 6 couplings per cell, supercells of some thousands of spins): 23 s on 16 vCPUs (AMD EPYC).", "Together these used 9.1 vCPU-hours."]}}